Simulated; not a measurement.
{"formula": "Zr5W", "space_group": "Cm", "property": "Bader charges", "method": {"name": "r²SCAN, with Bader's analysis of the density", "program": "our DFT code", "known_error": "In our tests on over 100 crystals, our DFT code's and VASP's mean charges of an element differed by 0.01 e in the median, and by about 0.3 e at most, in perchlorates, where our DFT code's match a calculation with all the electrons."}, "notes": ["Sites are numbered by element in the order of the structure's list, and are given only where an element's atoms differ by 0.05 e or more.", "A Bader charge is not an oxidation state: in a salt it's usually smaller, and in an alloy it also counts how the atoms share the space.", "Our own script averages the atoms' charges, and gives any maximum of the density on a bond between two like atoms of a non-metal or metalloid to those atoms.", "Electrons between the atoms, as in an electride, count as an atom's unless the density has a maximum there.", "The values leave out spin–orbit coupling."], "values": {"mean_charges_e": {"Zr": 0.4, "W": -1.99}, "charges_of_unlike_sites_e": {"Zr1": 0.46, "Zr2": 0.39, "Zr3": 0.47, "Zr4": 0.61, "Zr5": 0.06}, "mean_basin_volumes_Å3": {"Zr": 20.7, "W": 27.7}}, "structure": {"cell": {"a": 11.155, "b": 3.433, "c": 7.306, "beta": 110.01}, "sites": [["Zr", "2a", 0, 0, 0], ["Zr", "2a", 0.0107, 0, 0.4389], ["Zr", "2a", 0.3062, 0, 0.1513], ["Zr", "2a", 0.324, 0, 0.6129], ["Zr", "2a", 0.6458, 0, 0.7929], ["W", "2a", 0.6676, 0, 0.308]], "relaxed_in": "r²SCAN", "starting_structure": "a calculated one from the Alexandria database"}, "ground_state": {"method": "r²SCAN", "program": "our DFT code", "energy_above_hull_meV_per_atom": 132, "magnetic_order": "none"}, "run_times": {"this_property": ["Our DFT code, r²SCAN single point with Bader charges (6 atoms, 800 k-points): 23 s on 16 vCPUs (Intel Xeon)."]}}